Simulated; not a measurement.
{"formula": "Na4GaBr5", "space_group": "C2/m", "property": "band gap", "method": {"name": "HSE06, without phonons or spin–orbit coupling, but for the values that name the coupling", "program": "dft"}, "notes": ["HSE06's band edges were sought on its k-mesh, at points where the ground state's bands lie at or near their edges, and where its own levels pointed to a narrower gap. So a place that symmetry doesn't fix is usually taken from those bands, and is only rough.", "Coordinates of k are in the reciprocal axes of the conventional cell."], "values": {"band_gap_eV": 4.25, "gap_type": "indirect", "valence_top_at": "near k = (0.02, 0.19, 0.49)", "conduction_bottom_at": "zone-boundary point k = (1, 0, −0.5)", "least_direct_gap_eV": 4.46, "least_direct_gap_at": "zone-boundary point k = (1, 0, −0.5)", "band_gap_with_spin_orbit_eV": 4.24}, "structure": {"cell": {"a": 14.045, "b": 4.202, "c": 10.39, "beta": 119.69}, "sites": [["Na", "4i", 0.2033, 0, 0.7958], ["Na", "4i", 0.4039, 0, 0.6022], ["Ga", "2a", 0, 0, 0], ["Br", "2c", 0, 0, 0.5], ["Br", "4i", 0.2032, 0, 0.3095], ["Br", "4i", 0.3929, 0, 0.1064]], "relaxed_in": "r²SCAN+rVV10", "starting_structure": "a calculated one from the Alexandria database"}, "ground_state": {"method": "r²SCAN+rVV10", "program": "dft", "energy_above_hull_meV_per_atom": 50, "band_gap_eV": 3.77, "magnetic_order": "none"}, "notes_on_the_results": {"notes": ["The gap with spin–orbit coupling is HSE06's, less the 0.01 eV that the coupling takes from the gap in r²SCAN on this structure."], "on_the_method": {"known_error": "In our tests on ten ionic halides to which it gave 4 to 6 eV, HSE06 was 1.1 to 2.6 eV narrower than the measured band gap."}}, "run_times": {"this_property": ["HSE06 single point with band energies (10 atoms, 24 k-points, bands at 3 k-points): 17 s on 16 vCPUs (Intel Xeon).", "r²SCAN single point, 2 runs (10 atoms): 9 s (36 k-points) and 24 s (144 k-points) on 4 vCPUs (Intel Xeon).", "r²SCAN single point with band energies (10 atoms, 36 k-points, bands at 87 k-points): 6 s on 16 vCPUs (Intel Xeon).", "r²SCAN single point with band energies, 2 runs (10 atoms, 36 k-points): 8 s (bands at 15 k-points) and 21 s (bands at 64 k-points) on 4 vCPUs (Intel Xeon).", "r²SCAN+SOC single point with band energies (10 atoms, 36 k-points, with a search for the band edges over many further k-points): 11 s on 16 vCPUs (Intel Xeon).", "Together these used 13 vCPU-minutes.", "Of these, the runs added for a study of the band edges with spin–orbit coupling (methods run: r²SCAN, r²SCAN+SOC) used 8.7 vCPU-minutes.", "A calculation may also rest on runs that weren't added for it."]}}